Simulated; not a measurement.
{"formula": "GdScV2O8", "space_group": "I-4m2", "property": "magnetic ordering temperature, exchange couplings and magnons", "method": {"name": "r²SCAN fit to collinear orders' energies, with a classical Monte Carlo", "program": "The DFT code and UppASD 6.0.2", "known_error": "Our tests had too few crystals with such spins to give its error."}, "notes": ["These values belong to the calculated collinear order, which may well not be the real one, and another order would have others.", "The couplings are from the energies of collinear orders, with the relaxed crystal held. 6 runs were made, in cells of up to 24 atoms. The k-meshes have 32 to 36 points.", "The remaining notes are on the crystal's structure and ground state.", "In a wide-gap oxide of Ti, V, Nb, Ta, Mo or W, the gap in r²SCAN is typically 0 to 15% below the measured edge of absorption, by our tests.", "r²SCAN can choose the wrong magnetic order, or give one to a crystal that really has none."], "caution": "The crystal's structure or ground state is in some doubt; see the notes after the results.", "values": {"curie_temperature_K": null}, "structure": {"cell": {"a": 7.018, "c": 6.208}, "sites": [["Gd", "2a", 0, 0, 0], ["Sc", "2c", 0, 0.5, 0.25], ["V", "2b", 0, 0, 0.5], ["V", "2d", 0, 0.5, 0.75], ["O", "8i", 0.1924, 0, 0.6695], ["O", "8i", 0.3192, 0, 0.0678]], "relaxed_in": "r²SCAN", "starting_structure": "a calculated one, made by putting other elements into a structure from the Materials Project or the Crystallography Open Database and relaxing it with the learned potential PET-OMat"}, "ground_state": {"method": "r²SCAN", "program": "dft", "energy_above_hull_meV_per_atom": 26, "magnetic_order": "ferromagnetic", "kind_of_order_is_decided_in_this_method": false}, "notes_on_the_results": {"notes": ["They are fitted to E = −Σ J e·e over pairs of unit vectors, so a positive J favours parallel spins. There are 3 couplings, out to 7.0 Å, which take in those of longer bonds. They have as many terms as there are energies, so nothing tests the fit. The spins are Gd 7.0 μB, by the orders' net moments.", "No coupling reaches 0.01 meV, so its spins are as good as free, and there are no values.", "The remaining notes are on the crystal's structure and ground state.", "The magnetic order is undecided, since the lowest states are too close to rank with confidence."]}, "run_times": {"this_property": ["r²SCAN single point, 6 runs (24 atoms, spin-polarised): from 35 s to 53 s (both of those: 32 k-points) on 4 vCPUs (Intel Xeon), summing to 4.3 min."]}}